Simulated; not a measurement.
{"formula": "Nb3Ir", "space_group": "Pm-3n", "property": "sound speeds, the Debye temperature, and rough estimates of the thermal conductivity", "method": {"name": "Christoffel's equation for sound, starting from the crystal as relaxed in BLYP", "program": "dft", "run_in": "BLYP", "by_quantity": ["Debye temperature, longitudinal speed of sound, transverse speed of sound: BLYP, from the elastic constants"], "in_general": "The elastic constants, from strained cells in the ground state's own method, give the speeds and the Debye temperature. Cahill's model gives the conductivity of a glass, and Slack's formula a rough one for the crystal, with no scattering calculated and the anharmonicity guessed from Poisson's ratio. In our test on 51 measured crystals, with r²SCAN's elastic constants, Slack's was typically off by a factor of 2.6, either way. The ground state's own program gives the stresses. Our own scripts fit the elastic constants to them, and apply the published formulas."}, "values": {"longitudinal_sound_speed_of_a_polycrystal_in_km/s": 5.38, "shear_sound_speed_of_a_polycrystal_in_km/s": 2.82, "Debye_mean_of_the_sound_speeds_in_km/s": 3.12, "highest_sound_speed_in_any_direction_in_km/s": 5.88, "lowest_sound_speed_in_any_direction_in_km/s": 2.44, "acoustic_impedance_of_a_polycrystal_in_MRayl": 58.8, "Debye_temperature_from_the_elastic_constants_in_K": 355, "least_lattice_thermal_conductivity_at_300_K_by_Cahill's_model_in_W/(m_K)": 0.81, "lattice_thermal_conductivity_at_300_K_by_Slack's_formula_in_W/(m_K)": null}, "structure": {"cell": {"a": 5.232}, "sites": [["Nb", "6c", 0.25, 0, 0.5], ["Ir", "2a", 0, 0, 0]], "relaxed_in": "BLYP", "starting_structure": "a measured one from the Crystallography Open Database"}, "notes_on_the_results": {"notes": ["Sound, from the elastic constants by the DFT code's BLYP: in a polycrystal 5.38 km/s lengthwise and 2.82 in shear, from a bulk modulus of 201 GPa, a shear modulus of 86.7 GPa and a density of 10.92 g/cm³. Its acoustic impedance is 58.8 MRayl.", "The three waves' speeds in km/s are 5.88, 2.44 and 2.44 along a. Over all directions they range from 2.44 to 5.88.", "Debye temperature: 355 K, from a mean speed of 3.12 km/s, which is over the single crystal's directions and weights the slowest waves most.", "Cahill's model gives 0.81 W/(m K) at 300 K for the conductivity that its lattice would have as a glass, which is roughly the least that it could have.", "In BLYP it is a metal, whose electrons carry and scatter heat, so Slack's estimate is left out."]}, "run_times": {"this_calculation": ["BLYP relaxation in a fixed cell for the elastic constants, 2 runs (8 atoms, 13×13×13 k-mesh, 4 steps): 24 to 28 s each on 16 vCPUs (AMD EPYC)."]}}